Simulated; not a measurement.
{"formula": "MgB2", "space_group": "P6/mmm", "property": "vacancy", "of": {"defect": "Mg vacancy", "charge": 0}, "method": {"name": "r²SCAN supercell, relaxed in a fixed cell", "program": "dft", "known_error": "In 25 pure metals the vacancy's energy was 0.3 eV from the measured one on average and up to 1.1 eV off; no alloy or metallic compound was checked, and of magnetic compounds only two oxides, whose O vacancies were 0.3 and 0.9 eV too high."}, "notes": ["It is in a supercell of 72 atoms that repeats every 9.3 Å.", "Its cell was run without spin, so no moment was looked for.", "In the compound the chemical potential of Mg is at most its element's, and wherever it is lower, the vacancy costs less by as much."], "structure": {"cell": {"a": 3.068, "c": 3.514}, "sites": [["Mg", "1a", 0, 0, 0], ["B", "2d", "1/3", "2/3", 0.5]], "relaxed_in": "r²SCAN", "starting_structure": "a measured one from the Crystallography Open Database"}, "values": {"formation_energy_with_its_atom_put_in_its_element_eV": 2.66, "the_same_with_no_atom_moved_eV": 2.8, "element_as": "hcp Mg (space group P6_3/mmc)", "change_of_net_moment_muB": null}, "ground_state": {"method": "r²SCAN", "program": "dft", "energy_above_hull_meV_per_atom": 0, "magnetic_order": "none"}, "notes_on_the_results": {"notes": ["Relaxing moves the nearest atoms: 12 B by 0.02 Å outwards on average.", "A learned potential (PET-OMat) gave DFT its first guess, and found no other low minimum by pushing the atoms around this vacancy."]}, "run_times": {"this_property": ["The learned potential PET-OMat, relaxations of a supercell with a vacancy (71 atoms, 1 defect position): 25 s on 16 vCPUs (AMD EPYC).", "r²SCAN relaxation in a fixed cell, 2 runs (3×3×3 k-mesh, 4 steps): 23 s (71 atoms) and 26 s (72 atoms) on 16 vCPUs (AMD EPYC).", "r²SCAN single point, 2 runs (3 atoms): 1 s (648 k-points) and 6 s (6,144 k-points) on 4 vCPUs (AMD EPYC).", "r²SCAN single point, 2 runs (71 atoms): 6 s (3×3×3 k-mesh) and 32 s (256 k-points) on 16 vCPUs (AMD EPYC).", "Together these used 30 vCPU-minutes.", "Its runs, timed or not, include those on the perfect crystal, but not any shared ones behind its element's energy."]}}